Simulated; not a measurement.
{"material": "monolayer ZrNCl on Ti(0001)", "family": "contacts to monolayer semiconductors", "design": {"channel": "ZrNCl", "contact": "Ti", "face": null}, "system": "monolayer ZrNCl on Ti(0001)", "channel": "ZrNCl", "contact": "Ti", "contact_structure": "hcp", "contact_face": "(0001)", "method": "One unstrained sheet on a slab of the contact, relaxed in r²SCAN+rVV10 by our DFT code, with 0.1 eV of Gaussian smearing, from a structure that the learned potential PET-MAD had chosen and relaxed. The free sheet's HSE06 band edges, with spin–orbit shifts from r²SCAN in VASP, are placed by the electrostatic potential at the sheet's innermost atoms. The values are the cells' weighted mean.", "check_against_measurements": {"summary": "Against published spectra of 18 monolayers on clean conductors (such as those of Bruix et al.), hole barriers were 0.20 eV off (root mean square, and 0.64 at worst), and the change from one channel to another 0.13 eV off, while three monolayer transistors' electron barriers (Xing et al. and Liu et al.) were 0.16 to 0.63 eV under the calculated ones. The change from one contact to another is much less sure: in those spectra it was 0.23 eV off, no better than predicting no change (0.20), and in devices, mostly of thicker flakes that were calculated as one sheet, it was 0.34 eV off against 0.42, a gain that rests on one laboratory's series, with only 5 of 14 large calculated changes measured at half their size or more. One more measured contact gave no result, as its relaxation didn't settle. A later comparison, with one spectrum each of MoSSe, WSSe, PtTe₂, phosphorene, arsenene and PbI₂ (such as that of Sakano et al.), was worse: their hole barriers were 0.38 eV off (0.73 for phosphorene), and a change of channel 0.41 eV, against 0.73 for predicting none. Beyond those, only the dichalcogenides of Mo and W, PtSe₂, InSe and GaSe were compared. The other properties, the metallic compounds and most of the other contacts weren't.", "properties": {"electron barrier": {"bar": "missed, with an error of 0.23 eV in a change of contact in spectra, against 0.20 for predicting no change, though it met the bar in devices and, over all the spectra, for a change of channel", "least_change_taken_as_resolved": "0.45 eV"}, "hole barrier": {"bar": "missed, with an error of 0.23 eV in a change of contact in spectra, against 0.20 for predicting no change, though it met the bar in devices and, over all the spectra, for a change of channel", "least_change_taken_as_resolved": "0.45 eV"}}, "failed": {"a barrier's change between two contacts, against spectra": "an error in a change of 0.23 eV, against a bar of 0.40 and 0.20 for predicting no change, though it beat that against devices"}}, "limits": "This is an ideal, clean and static contact to an undoped sheet, unlike a metal that is evaporated straight onto one. The free sheet's edges are moved rigidly, which leaves out the contact's screening of the gap and the mixing of their states. Barriers read from transistors can be far lower. Only pure Fe, Co and Ni have spin, and no charge density wave is looked for, though a contact's free top layer can relax into one. The sheet can shift one thin slab's work function by up to about 0.3 eV.", "caution": "Some of these results are doubtful; see the notes after them.", "definitions": "The electron barrier is the sheet's conduction edge less the Fermi level, and the hole barrier the Fermi level less its valence edge. The spacing is between the two facing planes of atoms. The work of separation parts the two without letting either relax.", "free_sheet": {"structure": "β", "lattice_A": [3.604, 3.604], "ionisation_energy_eV": 7.379, "electron_affinity_eV": 4.498}, "values": {"electron_barrier_eV": -0.327, "hole_barrier_eV": 3.208, "work_function_of_slab_underside_eV": 4.51, "vacuum_level_change_on_adding_sheet_eV": -0.14, "rigid_work_of_separation_J_per_m2": 1.354, "spacing_between_outer_planes_A": 2.316}, "cells": [{"contact_thickness": "4 planes", "contact_strains": [0.0241, 0.0241], "area_A2": 101.22, "weight": 0.5, "values": {"electron_barrier_eV": -0.323, "hole_barrier_eV": 3.205, "work_function_of_slab_underside_eV": 4.498, "vacuum_level_change_on_adding_sheet_eV": -0.125, "rigid_work_of_separation_J_per_m2": 1.317, "spacing_between_outer_planes_A": 2.325}, "largest_force_eV_per_A": 0.025, "structure_from_learned_potential": {"cell_A": [[10.811, 0.0, 0.0], [-5.405, 9.363, 0.0], [0.0, 0.0, 29.454]], "symbols": ["Zr", "Zr", "N", "N", "Cl", "Cl", "Zr", "Zr", "N", "N", "Cl", "Cl", "Zr", "Zr", "N", "N", "Cl", "Cl", "Zr", "Zr", "N", "N", "Cl", "Cl", "Zr", "Zr", "N", "N", "Cl", "Cl", "Zr", "Zr", "N", "N", "Cl", "Cl", "Zr", "Zr", "N", "N", "Cl", "Cl", "Zr", "Zr", "N", "N", "Cl", "Cl", "Zr", "Zr", "N", "N", "Cl", "Cl", "Ti", "Ti", "Ti", "Ti", "Ti", "Ti", "Ti", "Ti", "Ti", "Ti", "Ti", "Ti", "Ti", "Ti", "Ti", "Ti", "Ti", "Ti", "Ti", "Ti", "Ti", "Ti", "Ti", "Ti", "Ti", "Ti", "Ti", "Ti", "Ti", "Ti", "Ti", "Ti", "Ti", "Ti", "Ti", "Ti", "Ti", "Ti", "Ti", "Ti", "Ti", "Ti", "Ti", "Ti", "Ti", "Ti", "Ti", "Ti", "Ti", "Ti", "Ti", "Ti"], "positions_A": [[3.614, 8.314, 20.625], [5.405, 9.357, 18.045], [3.611, 8.297, 18.354], [5.407, 9.357, 20.162], [3.612, 10.392, 22.434], [3.576, 10.186, 15.846], [1.807, 11.438, 20.632], [3.592, 12.499, 18.079], [1.822, 11.426, 18.413], [3.606, 12.489, 20.192], [1.793, 13.52, 22.443], [1.801, 13.524, 16.176], [0.002, 14.562, 20.631], [1.806, 15.598, 18.072], [0.0, 14.577, 18.412], [1.802, 15.612, 20.187], [-0.005, 16.648, 22.434], [0.197, 16.708, 15.849], [7.211, 8.326, 20.625], [9.032, 9.357, 18.076], [7.222, 8.33, 18.352], [9.018, 9.348, 20.19], [7.198, 10.388, 22.433], [7.049, 10.527, 15.846], [5.4, 11.436, 20.625], [7.204, 12.482, 18.071], [5.386, 11.442, 18.354], [7.194, 12.472, 20.186], [5.401, 13.506, 22.454], [5.382, 13.568, 15.932], [3.604, 14.57, 20.651], [5.406, 15.599, 18.088], [3.616, 14.577, 18.418], [5.407, 15.598, 20.213], [3.592, 16.643, 22.454], [3.664, 16.633, 15.93], [10.822, 8.315, 20.65], [12.612, 9.354, 18.072], [10.823, 8.298, 18.417], [12.626, 9.349, 20.188], [10.813, 10.396, 22.442], [10.816, 10.396, 16.172], [9.007, 11.436, 20.63], [10.811, 12.477, 18.058], [8.989, 11.425, 18.412], [10.81, 12.476, 20.178], [9.004, 13.511, 22.442], [9.006, 13.515, 16.172], [7.203, 14.555, 20.65], [8.999, 15.579, 18.077], [7.188, 14.559, 18.417], [9.0, 15.596, 20.19], [7.214, 16.641, 22.454], [7.175, 16.592, 15.932], [0.019, -0.008, 13.857], [2.91, 0.739, 13.656], [0.848, 2.878, 13.74], [-1.229, 5.02, 13.696], [-3.31, 7.192, 13.74], [5.779, 1.424, 13.712], [3.773, 3.649, 13.712], [1.682, 5.774, 13.697], [-0.42, 7.912, 13.695], [8.724, 2.131, 13.656], [6.701, 4.265, 13.717], [4.613, 6.468, 13.657], [2.502, 8.638, 13.741], [-0.416, 1.68, 11.537], [2.495, 2.401, 11.537], [0.416, 4.561, 11.537], [-1.663, 6.722, 11.537], [-3.742, 8.882, 11.537], [5.406, 3.121, 11.537], [3.326, 5.281, 11.537], [1.247, 7.442, 11.537], [4.574, 0.24, 11.537], [8.316, 3.841, 11.537], [6.237, 6.002, 11.537], [4.158, 8.162, 11.537], [7.484, 0.96, 11.537], [0.0, 0.0, 9.141], [2.911, 0.72, 9.141], [0.832, 2.881, 9.141], [-1.247, 5.041, 9.141], [-3.326, 7.202, 9.141], [5.821, 1.44, 9.141], [3.742, 3.601, 9.141], [1.663, 5.762, 9.141], [-0.416, 7.922, 9.141], [8.732, 2.161, 9.141], [6.653, 4.321, 9.141], [4.574, 6.482, 9.141], [2.495, 8.642, 9.141], [-0.416, 1.68, 7.0], [2.495, 2.401, 7.0], [0.416, 4.561, 7.0], [-1.663, 6.722, 7.0], [-3.742, 8.882, 7.0], [5.406, 3.121, 7.0], [3.326, 5.281, 7.0], [1.247, 7.442, 7.0], [4.574, 0.24, 7.0], [8.316, 3.841, 7.0], [6.237, 6.002, 7.0], [4.158, 8.162, 7.0], [7.484, 0.96, 7.0]]}, "structure_after_dft": {"cell_A": [[10.811, 0.0, 0.0], [-5.405, 9.363, 0.0], [0.0, 0.0, 29.454]], "symbols": ["Zr", "Zr", "N", "N", "Cl", "Cl", "Zr", "Zr", "N", "N", "Cl", "Cl", "Zr", "Zr", "N", "N", "Cl", "Cl", "Zr", "Zr", "N", "N", "Cl", "Cl", "Zr", "Zr", "N", "N", "Cl", "Cl", "Zr", "Zr", "N", "N", "Cl", "Cl", "Zr", "Zr", "N", "N", "Cl", "Cl", "Zr", "Zr", "N", "N", "Cl", "Cl", "Zr", "Zr", "N", "N", "Cl", "Cl", "Ti", "Ti", "Ti", "Ti", "Ti", "Ti", "Ti", "Ti", "Ti", "Ti", "Ti", "Ti", "Ti", "Ti", "Ti", "Ti", "Ti", "Ti", "Ti", "Ti", "Ti", "Ti", "Ti", "Ti", "Ti", "Ti", "Ti", "Ti", "Ti", "Ti", "Ti", "Ti", "Ti", "Ti", "Ti", "Ti", "Ti", "Ti", "Ti", "Ti", "Ti", "Ti", "Ti", "Ti", "Ti", "Ti", "Ti", "Ti", "Ti", "Ti", "Ti", "Ti"], "positions_A": [[3.608, 8.311, 20.627], [5.404, 9.356, 18.073], [3.616, 8.302, 18.368], [5.403, 9.356, 20.176], [3.61, 10.394, 22.436], [3.577, 10.155, 15.767], [1.799, 11.436, 20.618], [3.597, 12.5, 18.1], [1.822, 11.422, 18.409], [3.606, 12.48, 20.202], [1.792, 13.519, 22.432], [1.814, 13.546, 16.182], [-0.002, 14.558, 20.619], [1.811, 15.602, 18.09], [-0.001, 14.584, 18.409], [1.794, 15.619, 20.198], [-0.005, 16.647, 22.436], [0.223, 16.741, 15.768], [7.206, 8.324, 20.627], [9.029, 9.348, 18.1], [7.21, 8.336, 18.369], [9.007, 9.35, 20.202], [7.199, 10.39, 22.436], [7.009, 10.541, 15.771], [5.396, 11.434, 20.627], [7.196, 12.485, 18.09], [5.384, 11.431, 18.368], [7.189, 12.462, 20.198], [5.402, 13.505, 22.45], [5.331, 13.559, 16.006], [3.597, 14.566, 20.646], [5.403, 15.598, 18.108], [3.607, 14.577, 18.444], [5.403, 15.598, 20.23], [3.592, 16.645, 22.45], [3.674, 16.678, 16.005], [10.818, 8.315, 20.646], [12.608, 9.344, 18.09], [10.822, 8.301, 18.443], [12.632, 9.35, 20.198], [10.814, 10.402, 22.432], [10.825, 10.369, 16.181], [9.006, 11.438, 20.619], [10.809, 12.477, 18.072], [8.984, 11.425, 18.409], [10.809, 12.477, 20.18], [9.009, 13.51, 22.432], [8.974, 13.517, 16.182], [7.199, 14.55, 20.646], [8.988, 15.583, 18.1], [7.185, 14.554, 18.443], [9.001, 15.601, 20.202], [7.216, 16.643, 22.45], [7.203, 16.557, 16.005], [0.001, -0.001, 13.847], [2.924, 0.787, 13.601], [0.807, 2.946, 13.668], [-1.249, 5.009, 13.632], [-3.256, 7.191, 13.668], [5.736, 1.461, 13.676], [3.804, 3.664, 13.677], [1.693, 5.776, 13.633], [-0.443, 7.939, 13.633], [8.667, 2.137, 13.601], [6.677, 4.235, 13.678], [4.627, 6.435, 13.6], [2.452, 8.586, 13.668], [-0.416, 1.68, 11.523], [2.495, 2.401, 11.523], [0.416, 4.561, 11.523], [-1.663, 6.722, 11.523], [-3.742, 8.882, 11.523], [5.406, 3.121, 11.523], [3.326, 5.281, 11.523], [1.247, 7.442, 11.523], [4.574, 0.24, 11.523], [8.316, 3.841, 11.523], [6.237, 6.002, 11.523], [4.158, 8.162, 11.523], [7.484, 0.96, 11.523], [0.0, 0.0, 9.136], [2.911, 0.72, 9.136], [0.832, 2.881, 9.136], [-1.247, 5.041, 9.136], [-3.326, 7.202, 9.136], [5.821, 1.44, 9.136], [3.742, 3.601, 9.136], [1.663, 5.762, 9.136], [-0.416, 7.922, 9.136], [8.732, 2.161, 9.136], [6.653, 4.321, 9.136], [4.574, 6.482, 9.136], [2.495, 8.642, 9.136], [-0.416, 1.68, 7.027], [2.495, 2.401, 7.027], [0.416, 4.561, 7.027], [-1.663, 6.722, 7.027], [-3.742, 8.882, 7.027], [5.406, 3.121, 7.027], [3.326, 5.281, 7.027], [1.247, 7.442, 7.027], [4.574, 0.24, 7.027], [8.316, 3.841, 7.027], [6.237, 6.002, 7.027], [4.158, 8.162, 7.027], [7.484, 0.96, 7.027]]}}, {"contact_thickness": "5 planes", "contact_strains": [0.0241, 0.0241], "area_A2": 101.22, "weight": 0.5, "values": {"electron_barrier_eV": -0.331, "hole_barrier_eV": 3.212, "work_function_of_slab_underside_eV": 4.522, "vacuum_level_change_on_adding_sheet_eV": -0.154, "rigid_work_of_separation_J_per_m2": 1.392, "spacing_between_outer_planes_A": 2.308}, "largest_force_eV_per_A": 0.033, "structure_from_learned_potential": {"cell_A": [[10.811, 0.0, 0.0], [-5.405, 9.363, 0.0], [0.0, 0.0, 31.752]], "symbols": ["Zr", "Zr", "N", "N", "Cl", "Cl", "Zr", "Zr", "N", "N", "Cl", "Cl", "Zr", "Zr", "N", "N", "Cl", "Cl", "Zr", "Zr", "N", "N", "Cl", "Cl", "Zr", "Zr", "N", "N", "Cl", "Cl", "Zr", "Zr", "N", "N", "Cl", "Cl", "Zr", "Zr", "N", "N", "Cl", "Cl", "Zr", "Zr", "N", "N", "Cl", "Cl", "Zr", "Zr", "N", "N", "Cl", "Cl", "Ti", "Ti", "Ti", "Ti", "Ti", "Ti", "Ti", "Ti", "Ti", "Ti", "Ti", "Ti", "Ti", "Ti", "Ti", "Ti", "Ti", "Ti", "Ti", "Ti", "Ti", "Ti", "Ti", "Ti", "Ti", "Ti", "Ti", "Ti", "Ti", "Ti", "Ti", "Ti", "Ti", "Ti", "Ti", "Ti", "Ti", "Ti", "Ti", "Ti", "Ti", "Ti", "Ti", "Ti", "Ti", "Ti", "Ti", "Ti", "Ti", "Ti", "Ti", "Ti", "Ti", "Ti", "Ti", "Ti", "Ti", "Ti", "Ti", "Ti", "Ti", "Ti", "Ti", "Ti", "Ti"], "positions_A": [[5.82, 3.505, 22.923], [7.625, 4.551, 20.369], [5.806, 3.511, 20.652], [7.616, 4.54, 22.484], [5.822, 5.576, 24.752], [5.799, 5.641, 18.228], [4.024, 6.64, 22.949], [5.824, 7.669, 20.386], [4.035, 6.647, 20.716], [5.826, 7.668, 22.511], [4.012, 8.714, 24.752], [4.082, 8.702, 18.227], [2.223, 9.76, 22.923], [4.044, 10.791, 20.375], [2.234, 9.764, 20.652], [4.03, 10.783, 22.488], [2.21, 11.821, 24.732], [2.063, 11.961, 18.148], [9.43, 3.508, 22.928], [11.234, 4.548, 20.355], [9.412, 3.498, 20.709], [11.234, 4.546, 22.475], [9.425, 5.578, 24.74], [9.426, 5.588, 18.47], [7.622, 6.623, 22.948], [9.417, 7.646, 20.376], [7.605, 6.626, 20.716], [9.418, 7.662, 22.489], [7.632, 8.71, 24.752], [7.594, 8.665, 18.232], [5.834, 9.747, 22.948], [7.624, 10.783, 20.369], [5.833, 9.731, 20.715], [7.638, 10.778, 22.484], [5.828, 11.828, 24.739], [5.828, 11.831, 18.469], [13.04, 3.505, 22.928], [14.823, 4.568, 20.376], [13.055, 3.493, 20.709], [14.837, 4.559, 22.489], [13.026, 5.591, 24.74], [13.032, 5.596, 18.472], [11.233, 6.632, 22.929], [13.037, 7.669, 20.37], [11.232, 6.649, 20.711], [13.034, 7.684, 22.485], [11.224, 8.716, 24.732], [11.43, 8.783, 18.143], [9.438, 9.744, 22.923], [11.229, 10.79, 20.343], [9.435, 9.727, 20.652], [11.229, 10.789, 22.461], [9.434, 11.825, 24.732], [9.4, 11.619, 18.14], [-0.007, -0.013, 15.994], [2.916, 0.712, 16.043], [0.787, 2.858, 16.015], [-1.219, 5.088, 16.014], [-3.308, 7.213, 15.999], [5.838, 1.43, 16.167], [3.734, 3.567, 15.954], [1.713, 5.701, 16.017], [-0.377, 7.907, 15.956], [8.728, 2.179, 15.955], [6.669, 4.315, 16.042], [4.592, 6.46, 15.997], [2.507, 8.628, 16.044], [-0.416, 1.68, 13.822], [2.495, 2.401, 13.822], [0.416, 4.561, 13.822], [-1.663, 6.722, 13.822], [-3.742, 8.882, 13.822], [5.406, 3.121, 13.822], [3.326, 5.281, 13.822], [1.247, 7.442, 13.822], [4.574, 0.24, 13.822], [8.316, 3.841, 13.822], [6.237, 6.002, 13.822], [4.158, 8.162, 13.822], [7.484, 0.96, 13.822], [0.0, 0.0, 11.498], [2.911, 0.72, 11.498], [0.832, 2.881, 11.498], [-1.247, 5.041, 11.498], [-3.326, 7.202, 11.498], [5.821, 1.44, 11.498], [3.742, 3.601, 11.498], [1.663, 5.762, 11.498], [-0.416, 7.922, 11.498], [8.732, 2.161, 11.498], [6.653, 4.321, 11.498], [4.574, 6.482, 11.498], [2.495, 8.642, 11.498], [-0.416, 1.68, 9.146], [2.495, 2.401, 9.146], [0.416, 4.561, 9.146], [-1.663, 6.722, 9.146], [-3.742, 8.882, 9.146], [5.406, 3.121, 9.146], [3.326, 5.281, 9.146], [1.247, 7.442, 9.146], [4.574, 0.24, 9.146], [8.316, 3.841, 9.146], [6.237, 6.002, 9.146], [4.158, 8.162, 9.146], [7.484, 0.96, 9.146], [0.0, 0.0, 7.0], [2.911, 0.72, 7.0], [0.832, 2.881, 7.0], [-1.247, 5.041, 7.0], [-3.326, 7.202, 7.0], [5.821, 1.44, 7.0], [3.742, 3.601, 7.0], [1.663, 5.762, 7.0], [-0.416, 7.922, 7.0], [8.732, 2.161, 7.0], [6.653, 4.321, 7.0], [4.574, 6.482, 7.0], [2.495, 8.642, 7.0]]}, "structure_after_dft": {"cell_A": [[10.811, 0.0, 0.0], [-5.405, 9.363, 0.0], [0.0, 0.0, 31.752]], "symbols": ["Zr", "Zr", "N", "N", "Cl", "Cl", "Zr", "Zr", "N", "N", "Cl", "Cl", "Zr", "Zr", "N", "N", "Cl", "Cl", "Zr", "Zr", "N", "N", "Cl", "Cl", "Zr", "Zr", "N", "N", "Cl", "Cl", "Zr", "Zr", "N", "N", "Cl", "Cl", "Zr", "Zr", "N", "N", "Cl", "Cl", "Zr", "Zr", "N", "N", "Cl", "Cl", "Zr", "Zr", "N", "N", "Cl", "Cl", "Ti", "Ti", "Ti", "Ti", "Ti", "Ti", "Ti", "Ti", "Ti", "Ti", "Ti", "Ti", "Ti", "Ti", "Ti", "Ti", "Ti", "Ti", "Ti", "Ti", "Ti", "Ti", "Ti", "Ti", "Ti", "Ti", "Ti", "Ti", "Ti", "Ti", "Ti", "Ti", "Ti", "Ti", "Ti", "Ti", "Ti", "Ti", "Ti", "Ti", "Ti", "Ti", "Ti", "Ti", "Ti", "Ti", "Ti", "Ti", "Ti", "Ti", "Ti", "Ti", "Ti", "Ti", "Ti", "Ti", "Ti", "Ti", "Ti", "Ti", "Ti", "Ti", "Ti", "Ti", "Ti"], "positions_A": [[5.814, 3.506, 22.913], [7.614, 4.558, 20.376], [5.801, 3.504, 20.651], [7.607, 4.534, 22.484], [5.82, 5.577, 24.736], [5.748, 5.64, 18.291], [4.015, 6.639, 22.933], [5.821, 7.67, 20.396], [4.026, 6.649, 20.731], [5.821, 7.67, 22.519], [4.009, 8.718, 24.737], [4.099, 8.744, 18.29], [2.219, 9.76, 22.913], [4.043, 10.783, 20.388], [2.223, 9.772, 20.65], [4.02, 10.786, 22.488], [2.212, 11.825, 24.722], [2.01, 11.992, 18.041], [9.424, 3.511, 22.904], [11.227, 4.55, 20.357], [9.401, 3.498, 20.693], [11.227, 4.55, 22.464], [9.428, 5.582, 24.718], [9.389, 5.592, 18.468], [7.617, 6.622, 22.933], [9.406, 7.654, 20.388], [7.603, 6.626, 20.731], [9.42, 7.673, 22.488], [7.635, 8.716, 24.737], [7.612, 8.627, 18.291], [5.831, 9.749, 22.933], [7.62, 10.778, 20.376], [5.834, 9.735, 20.731], [7.645, 10.784, 22.484], [5.827, 11.838, 24.718], [5.837, 11.799, 18.465], [13.028, 3.508, 22.904], [14.825, 4.574, 20.387], [13.051, 3.494, 20.692], [14.835, 4.552, 22.488], [13.02, 5.592, 24.718], [13.047, 5.62, 18.467], [11.228, 6.631, 22.904], [13.041, 7.674, 20.377], [11.228, 6.658, 20.692], [13.023, 7.693, 22.484], [11.224, 8.719, 24.722], [11.467, 8.821, 18.038], [9.432, 9.746, 22.913], [11.227, 10.792, 20.36], [9.44, 9.736, 20.65], [11.227, 10.791, 22.461], [9.433, 11.829, 24.722], [9.395, 11.578, 18.038], [-0.036, 0.029, 15.926], [2.869, 0.657, 15.976], [0.742, 2.902, 15.971], [-1.183, 5.107, 15.973], [-3.281, 7.217, 15.924], [5.822, 1.439, 16.143], [3.672, 3.581, 15.897], [1.688, 5.67, 15.973], [-0.364, 7.868, 15.895], [8.752, 2.229, 15.896], [6.623, 4.39, 15.977], [4.566, 6.436, 15.924], [2.572, 8.635, 15.976], [-0.416, 1.68, 13.796], [2.495, 2.401, 13.796], [0.416, 4.561, 13.796], [-1.663, 6.722, 13.796], [-3.742, 8.882, 13.796], [5.406, 3.121, 13.796], [3.326, 5.281, 13.796], [1.247, 7.442, 13.796], [4.574, 0.24, 13.796], [8.316, 3.841, 13.796], [6.237, 6.002, 13.796], [4.158, 8.162, 13.796], [7.484, 0.96, 13.796], [0.0, 0.0, 11.513], [2.911, 0.72, 11.513], [0.832, 2.881, 11.513], [-1.247, 5.041, 11.513], [-3.326, 7.202, 11.513], [5.821, 1.44, 11.513], [3.742, 3.601, 11.513], [1.663, 5.762, 11.513], [-0.416, 7.922, 11.513], [8.732, 2.161, 11.513], [6.653, 4.321, 11.513], [4.574, 6.482, 11.513], [2.495, 8.642, 11.513], [-0.416, 1.68, 9.182], [2.495, 2.401, 9.182], [0.416, 4.561, 9.182], [-1.663, 6.722, 9.182], [-3.742, 8.882, 9.182], [5.406, 3.121, 9.182], [3.326, 5.281, 9.182], [1.247, 7.442, 9.182], [4.574, 0.24, 9.182], [8.316, 3.841, 9.182], [6.237, 6.002, 9.182], [4.158, 8.162, 9.182], [7.484, 0.96, 9.182], [0.0, 0.0, 7.065], [2.911, 0.72, 7.065], [0.832, 2.881, 7.065], [-1.247, 5.041, 7.065], [-3.326, 7.202, 7.065], [5.821, 1.44, 7.065], [3.742, 3.601, 7.065], [1.663, 5.762, 7.065], [-0.416, 7.922, 7.065], [8.732, 2.161, 7.065], [6.653, 4.321, 7.065], [4.574, 6.482, 7.065], [2.495, 8.642, 7.065]]}}], "notes_on_the_results": {"notes": ["in the slab's own method the sheet's conduction edge lies at −0.58 eV from the Fermi level, so with 0.1 eV of smearing electrons enter that band and hold the Fermi level there; the electron barrier uses HSE06's edge with its spin–orbit shift, which lies at +0.26 eV from that one", "a bond in the sheet has changed by over 10%, so the barriers only say where the free sheet's edges would lie"]}, "run_times": ["starting structure from the learned potential PET-MAD, 2 runs (106 to 119 atoms): 59 to 105 s each on 16 vCPUs (AMD EPYC, Intel Xeon).", "r²SCAN+rVV10 relaxation in our DFT code, 2 runs (106 to 119 atoms): 376 to 770 s each on 60 vCPUs (AMD EPYC, Intel Xeon).", "r²SCAN+rVV10 single point in our DFT code, 2 runs (106 to 119 atoms): 237 to 403 s each on 60 vCPUs (AMD EPYC, Intel Xeon).", "r²SCAN+rVV10 single points on the whole and its two parts in our DFT code, 2 runs (106 to 119 atoms): 185 to 208 s each on 60 vCPUs (AMD EPYC, Intel Xeon)."]}